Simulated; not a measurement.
{"formula": "In2SiClF5", "space_group": "I4mm", "property": "refractive index and optical absorption", "method": {"name": "r²SCAN by independent particles, moved to HSE06's gap, without excitons, local fields, phonons or spin–orbit coupling", "program": "dft", "known_error": "In our tests on 54 crystals with direct gaps over 1.2 eV, it missed the refractive index measured below the gap by 3% on average, while Abbe numbers were about a quarter too high, and absorption near the edge was often only half the measured."}, "notes": ["The onsets share the error of HSE06's gap. In our tests on 31 oxides and halides of Zn, Cd, Ga, In, Ge, Sn or Sb, HSE06's gap was nearly always narrower than the measured one, by 0.55 eV on average.", "Coordinates of k are in the reciprocal axes of the conventional cell.", "The remaining notes are on the crystal's structure and ground state.", "The gap of a halide in r²SCAN is typically 25 to 35% too narrow, by our tests."], "values": {"refractive_index_at_long_wavelengths": 1.8, "electronic_permittivity": 3.24, "refractive_index_at_589_nm": 1.86, "refractive_index_at_589_nm_by_polarisation": {"across c": 1.87, "along c": 1.84}, "birefringence_at_long_wavelengths": 0.027, "birefringence_at_589_nm": 0.026, "abbe_number": 19, "onset_of_direct_absorption_at_1_per_μm_eV": 4.27, "onset_above_band_gap_eV": 0.42, "onset_of_direct_absorption_at_10_per_μm_eV": 4.43, "direct_absorption_at_589_nm_per_μm": 0, "efficiency_of_an_ideal_solar_cell_0.5_μm_thick_by_direct_absorption_percent": 0.0}, "structure": {"cell": {"a": 6.335, "c": 8.305}, "sites": [["In", "4b", 0, 0.5, 0], ["Si", "2a", 0, 0, 0.2284], ["Cl", "2a", 0, 0, 0.513], ["F", "2a", 0, 0, 0.0277], ["F", "8c", 0.1873, 0.1873, 0.2383]], "relaxed_in": "r²SCAN", "starting_structure": "a calculated one from the Alexandria database"}, "ground_state": {"method": "r²SCAN", "program": "dft", "energy_above_hull_meV_per_atom": 64, "magnetic_order": "none"}, "notes_on_the_results": {"notes": ["Every transition is moved up by 0.56 eV, which makes the least direct gap 4.12 eV, as in HSE06. The band gap in HSE06 is 3.85 eV, and without phonons nothing is absorbed between the two.", "The transition across r²SCAN's least direct gap, at the zone-boundary point k = (0.5, 0.5, 0), is weak: its Kane energy 2|p|²/m is 0.08 eV, as a mean over polarisations (0.11 across c and 0.00 along c). The first transition at that point whose mean Kane energy is 1 eV or more lies 0.16 eV higher.", "Some polarisation reaches 1 per μm at 4.26 eV, and at 4.39 eV all of them do, a spread of 0.13 eV. By axis, it is first reached at 4.26 eV across c and 4.39 eV along c.", "Up to 11 eV, the mean ε₂, smoothed by 0.1 eV, has peaks of 4.9 at 5.8 eV, 4.7 at 6.8 eV and 2.0 at 10.1 eV."]}, "run_times": {"this_property": ["HSE06 single point with band energies (9 atoms, 3×3×3 k-mesh, bands at 6 k-points): 30 s on 16 vCPUs (Intel Xeon).", "r²SCAN single point with independent-particle optics (9 atoms, 5×5×5 k-mesh, 70 bands, k·p interpolation between the k-points): 35 s on 4 vCPUs (Intel Xeon).", "r²SCAN single point with independent-particle optics (9 atoms, 5×5×5 k-mesh, 1 k-point for the optics, 19 empty bands): 12 s on 4 vCPUs (Intel Xeon).", "Together these used 11 vCPU-minutes."]}}